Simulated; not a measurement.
{"property": "migration barrier of a dopant or an impurity", "host": "GeO2", "host_structure": "α-quartz", "guest": "Si", "defect": "interstitial Si", "charge": 0, "unpaired_electrons": 0, "choice_of_charge": "A rough first look in r²SCAN tried the charges +4, +2 and 0. This one was taken as the lowest of those over part of the gap. It needn't be the stable one at a given Fermi level.", "definition": "The highest point of the lowest path that was found on which the guest can travel without end in at least one direction, counted from the defect's lowest form (a form is a relaxed local minimum), at a fixed charge and spin. As for diffusion in equilibrium, the path needn't pass through that form, though a guest that starts there has to get out of it first. The guest may take a host atom's site while that atom stays beside it (within 3.3 Å for the lowest form, unless the path has a lower one, and about 4.7 Å on the way, or 0.3 Å more in the larger cell). It leaves out the energy to form the defect, and any trapping at others.", "method": "Plane-wave PAW DFT in our DFT code, on the host's r²SCAN lattice, with the supercell fixed and all atoms free. Forms were relaxed from many starts and joined by climbing-image elastic bands, in r²SCAN at 420 eV, in 72 sites with one mean-value k-point. The search then went on from its low forms and hops in 243 sites with the Γ point. In all it took 529 relaxations and 612 bands in r²SCAN. r²SCAN's barrier is from single points on the deciding structures, at 520 eV with one mean-value k-point. HSE06's adds to each of those the change from r²SCAN to HSE06 in the 72-site cell, where both relaxed the forms and the bands. HSE06 had no search of its own. The barrier has no spin polarisation. Single points at 420 eV, with the searches' k-points, then tested the lowest form and the highest saddle against r²SCAN's triplet and, if that lay under 2.5 eV above, against a start with opposite spins. Warnings about magnetism can come from those. There is no zero-point, thermal, spin–orbit or added dispersion term.", "known_errors": "Against measured barriers of interstitials, r²SCAN missed 13 in covalent semiconductors, mostly silicon, by 0.11 eV on average (at worst 0.75 too low); 5 of H, Li and He in TiO₂, SnO₂ and In₂O₃ by 0.42 eV on average (at worst 1.15 too low); and 10 loosely measured ones, most in nitrides, by 0.43 eV on average (at worst 1.15 too low). HSE06 did about as well. None was of a halogen or in HfO₂, ZrO₂ or Al₂O₃, and a measured barrier can include trapping or be along a harder direction. The search can miss a lower form or path. A second one, with other random starts and twice the effort, moved 3 of 97 barriers by over 0.1 eV. VASP, on the same structures, came within 0.02 eV of 18 r²SCAN barriers of closed-shell defects in hosts with a gap, on average, and 0.11 at worst.", "doubts": ["Some of these results are doubtful; see the notes after them."], "migration_barrier_eV": {"r2SCAN": 3.34, "HSE06": 3.63}, "r2SCAN_barrier_is_for_travel": "in all three dimensions", "directions": {"about": "These are r²SCAN's as relaxed, and those by extent count from form A. Directions and planes are in the conventional cell, and stand for their equivalents, which together may span more dimensions than one path does. All but the lowest had a lighter search, and so are upper bounds.", "r2SCAN_barriers_by_extent_of_travel_eV": {"in all three dimensions": 3.32}, "if_it_never_rests_on_a_host_site": {"r2SCAN_barrier_eV": 2.57, "from_a_form_whose_r2SCAN_energy_is_eV": 0.92, "which_is": "Si 0.9 Å from a site of Ge, with a displaced Ge atom 2.9 Å from it. Nearest to the guest are 4 O at 1.61 to 1.63 Å."}}, "path": {"about": "Structures and energies here are r²SCAN's as relaxed, before the final single points, and energies count from form A. A letter stands for all of a form's copies by symmetry, and a hop may be taken either way. Up to five of the lowest forms are listed, with those on the path. Other atoms than those named may lie well off their sites.", "forms": {"A": {"r2SCAN_energy_eV": 0.0, "is": "Si on a site of Ge, with a displaced Ge atom 2.8 Å from it. Nearest to the guest are 4 O at 1.61 to 1.65 Å."}, "B": {"r2SCAN_energy_eV": 0.0, "is": "Si 0.3 Å from a site of Ge, with a displaced Ge atom 3.1 Å from it. Nearest to the guest are 4 O at 1.58 to 1.63 Å."}, "C": {"r2SCAN_energy_eV": 0.01, "is": "Si 0.3 Å from a site of Ge, with a displaced Ge atom 3.1 Å from it. Nearest to the guest are 4 O at 1.62 to 1.64 Å."}, "D": {"r2SCAN_energy_eV": 0.04, "is": "Si on a site of Ge, with a displaced Ge atom 3.1 Å from it. Nearest to the guest are 4 O at 1.62 to 1.64 Å."}, "E": {"r2SCAN_energy_eV": 0.09, "is": "Si on a site of Ge, with a displaced Ge atom 3.1 Å from it. Nearest to the guest are 4 O at 1.62 to 1.63 Å."}, "F": {"r2SCAN_energy_eV": 0.5, "is": "Si 0.5 Å from a site of Ge, with a displaced Ge atom 2.9 Å from it. Nearest to the guest are 4 O at 1.60 to 1.63 Å."}, "G": {"r2SCAN_energy_eV": 0.76, "is": "Si on a site of Ge, with a displaced Ge atom 3.5 Å from it. Nearest to the guest are 4 O at 1.62 to 1.63 Å."}, "H": {"r2SCAN_energy_eV": 0.92, "is": "Si 0.9 Å from a site of Ge, with a displaced Ge atom 2.9 Å from it. Nearest to the guest are 4 O at 1.61 to 1.63 Å."}, "I": {"r2SCAN_energy_eV": 0.95, "is": "Si between the sites, with a displaced Ge atom 3.0 Å from it. Nearest to the guest are 4 O at 1.59 to 1.66 Å."}, "J": {"r2SCAN_energy_eV": 1.13, "is": "Si between the sites, with a displaced Ge atom 3.1 Å from it. Nearest to the guest are 4 O at 1.58 to 1.70 Å."}, "K": {"r2SCAN_energy_eV": 1.67, "is": "Si between the sites, with a displaced Ge atom 2.8 Å from it. Nearest to the guest are 4 O at 1.61 to 1.63 Å."}, "L": {"r2SCAN_energy_eV": 1.68, "is": "Si 0.3 Å from a site of Ge, with a displaced Ge atom 2.8 Å from it. Nearest to the guest are 4 O at 1.61 to 1.65 Å."}, "M": {"r2SCAN_energy_eV": 2.35, "is": "Si on a site of Ge, with a displaced Ge atom 3.4 Å from it. Nearest to the guest are 4 O at 1.61 to 1.64 Å."}}, "hops": [{"hop": 1, "between": ["B", "A"], "largest_moves": "Ge by 2.2 Å", "r2SCAN_energies_along_it_eV": [0.0, 0.05, 0.2, 0.34, 0.36, 0.44, 0.28, 0.08, 0.0]}, {"hop": 2, "between": ["B", "C"], "largest_moves": "Ge by 1.3 Å", "r2SCAN_energies_along_it_eV": [0.0, 0.04, 0.2, 0.38, 0.29, 0.2, 0.11, 0.04, 0.01]}, {"hop": 3, "between": ["C", "I"], "largest_moves": "O by 2.2 Å, Ge by 1.7 Å, Ge by 1.5 Å and Si by 1.3 Å", "r2SCAN_energies_along_it_eV": [0.01, 0.07, 0.2, 0.46, 1.0, 1.8, 2.52, 1.69, 1.13, 0.99, 0.95]}, {"hop": 4, "between": ["I", "K"], "largest_moves": "Si by 2.1 Å, O by 1.9 Å, Ge by 1.6 Å and Ge by 1.2 Å", "r2SCAN_energies_along_it_eV": [0.95, 0.99, 1.17, 1.6, 1.74, 3.22, 2.5, 2.08, 2.05, 1.79, 1.67]}, {"hop": 5, "between": ["J", "K"], "largest_moves": "Ge by 1.7 Å, O by 1.3 Å, O by 1.1 Å and Si by 0.4 Å", "r2SCAN_energies_along_it_eV": [1.13, 1.19, 1.88, 2.24, 2.75, 2.85, 2.93, 3.28, 2.49, 1.75, 1.67]}, {"hop": 6, "between": ["H", "J"], "largest_moves": "O by 1.4 Å, O by 1.2 Å, Ge by 1.1 Å and Si by 0.9 Å", "r2SCAN_energies_along_it_eV": [0.92, 0.94, 1.03, 1.12, 1.21, 1.28, 1.38, 1.27, 1.2, 1.15, 1.13]}, {"hop": 7, "between": ["L", "H"], "largest_moves": "O by 2.0 Å and Si by 1.2 Å", "r2SCAN_energies_along_it_eV": [1.68, 1.92, 3.32, 2.51, 1.75, 1.02, 0.92, 0.92], "is_the_highest": true}, {"hop": 8, "between": ["M", "L"], "largest_moves": "O by 1.0 Å", "r2SCAN_energies_along_it_eV": [2.35, 2.41, 2.72, 2.14, 1.77, 1.68]}, {"hop": 9, "between": ["G", "M"], "largest_moves": "O by 1.3 Å", "r2SCAN_energies_along_it_eV": [0.77, 0.87, 1.19, 1.78, 2.61, 2.45, 2.39, 2.35]}, {"hop": 10, "between": ["F", "G"], "largest_moves": "O by 1.4 Å, O by 1.2 Å and Ge by 1.2 Å", "r2SCAN_energies_along_it_eV": [0.5, 0.6, 0.99, 1.49, 1.99, 1.49, 1.11, 0.84, 0.77, 0.76]}, {"hop": 11, "between": ["B", "F"], "largest_moves": "O by 1.2 Å, Ge by 1.2 Å and O by 1.0 Å", "r2SCAN_energies_along_it_eV": [0.0, 0.12, 0.77, 1.03, 1.02, 1.03, 1.29, 0.67, 0.5]}], "a_sequence_of_hops_that_repeats": [1, 2, 3, 4, 5, 6, 7, 8, 9, 10, 11, 1], "at_the_highest_saddle": "Nearest to the guest are 4 O at 1.60 to 1.65 Å."}, "other_spins_with_energies_over_this_lowest_form": [{"unpaired_electrons": 2, "lowest_form_eV": {"r2SCAN_in_the_smaller_cell": 2.06}, "top_of_its_path_eV": {"r2SCAN_in_the_smaller_cell": 4.53}}], "r2SCAN_as_relaxed_by_sites_in_the_supercell_eV": {"72": 2.87, "243": 3.32, "72, for the larger cell's form and saddle": 3.26}, "structures": {"about": "The cells are the host's r²SCAN ones. The atoms are those within 4.5 Å of the guest, in Å from it, as r²SCAN relaxed them. The saddle needn't lie beside the lowest form.", "space_group": "P3_121 (152)", "conventional_cell_ang": [[4.986, 0.0, 0.0], [-2.493, 4.318, 0.0], [0.0, 0.0, 5.677]], "supercell_ang": [[-7.48, 12.955, 0.0], [-7.48, -12.955, 0.0], [0.0, 8.637, 17.032]], "lowest_form": ["Si 0.00 0.00 0.00", "O -1.00 -0.98 0.79", "O -0.86 1.27 -0.53", "O 0.82 -0.60 -1.27", "O 1.08 0.44 1.16", "Ge -0.76 -0.82 2.59", "Ge -0.84 2.31 -1.91", "Ge 1.68 1.91 1.85", "Ge 1.54 -2.09 -1.78", "O -1.71 1.79 2.37", "O 0.71 -2.19 2.55", "O 1.50 3.05 0.55", "O -1.77 -1.87 -2.35", "O 1.47 -3.17 -0.41", "O 0.79 2.58 -2.46", "O -1.72 1.58 -3.24", "O -1.24 -3.72 0.89", "O 3.95 1.21 -0.48", "O 0.82 2.46 3.28", "O -3.96 0.32 1.41", "O 3.97 -1.43 0.55", "O -4.01 -0.51 -1.36", "O 0.73 -2.76 -3.18", "Ge -3.37 1.89 1.88", "O 3.18 -1.80 -2.33", "O 0.99 0.27 -4.23", "O -1.50 3.84 -1.39", "O -1.72 -2.42 3.22", "O 3.30 1.61 2.41", "Ge -3.43 -2.07 -1.89"], "highest_saddle": ["Si 0.00 0.00 0.00", "O 0.09 -1.10 1.16", "O -0.58 -0.57 -1.40", "O 1.40 0.84 -0.23", "O -0.92 1.26 0.54", "Ge 1.06 2.42 0.62", "Ge -2.21 -0.43 -2.02", "Ge 1.27 -2.39 1.47", "O 2.26 -2.13 -0.21", "O -3.09 0.18 -0.64", "Ge -1.73 1.99 1.93", "Ge 2.80 -0.79 -1.84", "O -0.32 2.42 -2.50", "O 2.77 0.85 2.27", "O -2.76 0.75 2.55", "O -0.48 2.39 3.10", "O -2.85 -2.74 0.36", "O 2.58 0.57 -3.09", "O 2.21 -1.87 2.90", "O -0.55 -4.00 -0.70", "O -2.31 0.65 -3.38", "O -0.63 -0.60 4.08", "O 0.12 -3.56 2.23", "O -2.75 -1.98 -2.58", "O 1.84 3.66 -1.28", "O -2.55 3.36 1.28", "Ge -2.33 -0.46 3.75", "O 2.56 -2.17 -2.96", "Ge 0.24 3.99 -2.02"]}, "notes_on_the_results": {"doubts": ["r²SCAN's barrier changed by +0.45 eV from the smaller supercell to the larger, so it may not be converged in the cell's size.", "In r²SCAN a form with the displaced host atom further from the guest, or the host further rearranged, lies up to 0.1 eV below the lowest compact form. It isn't the zero here, so the barrier may be too low by that much, or the defect may break up before it travels.", "At the highest saddle the closed shell isn't the lowest electronic state. With opposite spins free to part, and no net moment, a single point is lower in HSE06, at its own highest saddle in the smaller cell, by 0.19 eV. The barrier as calculated is the closed shell's, and so may be too high, though another hop, which wasn't tested, could limit its fall."]}, "warnings_in_any_run_including_those_set_aside": {"cutoff_below_recommended": "The cutoff of 420 eV is below the recommended 500 eV.", "neb_end_point": "The last end point is at least 0.706 eV higher than another geometry on the same side of the energy maximum, so the barrier from this end point is underestimated.", "barrier_in_doubt": "The path is highest at an end point, so it has no barrier, to the accuracy of force_tolerance.", "lost_moment": "An atom or the cell lost its initial magnetic moment.", "changed_spin": "The magnetic moment of an atom or the cell changed by 0.1 Bohr magnetons between two SCF runs.", "neb_electronic_states": "The barrier may be based on energies from two different electronic states.", "excitonic_instability": "This calculation may have missed a lower-energy state that has a band gap or unpaired electrons.", "gap_may_close": "The band gap may be spurious or overestimated because this calculation uses exact exchange with too few k-points."}, "run_times": ["a first look at one charge, with several r²SCAN relaxations side by side, in our DFT code (73 atoms): 331 s on 16 vCPUs (AMD EPYC).", "a stretch of the search, which is many r²SCAN relaxations and elastic bands, in our DFT code, 22 runs (73 to 244 atoms): 176 to 9,497 s each on 16 vCPUs (AMD EPYC).", "r²SCAN single point, in our DFT code, 6 runs (73 atoms): 11 to 17 s each on 16 vCPUs (AMD EPYC).", "r²SCAN single point, at the higher cutoff and on the finer mesh, in our DFT code, 7 runs (244 atoms): 73 to 103 s each on 16 vCPUs (AMD EPYC).", "relaxations in r²SCAN and then in HSE06, in our DFT code, 3 runs (73 atoms): 78 to 124 s each on 16 vCPUs (AMD EPYC, Intel Xeon).", "elastic bands in r²SCAN and then in HSE06, with their ends' relaxations, in our DFT code, 4 runs (73 atoms): 561 to 1,075 s each on 16 vCPUs (AMD EPYC).", "HSE06 single point, in our DFT code (73 atoms): 53 s on 16 vCPUs (AMD EPYC).", "r²SCAN single points that test a closed shell against spin-polarised states, in our DFT code (244 atoms): 286 s on 16 vCPUs (AMD EPYC).", "r²SCAN and HSE06 single points that test a closed shell against spin-polarised states, in our DFT code, 2 runs (73 atoms): 201 to 239 s each on 16 vCPUs (AMD EPYC)."]}